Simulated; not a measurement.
{"formula": "C9H20Cl2N2O5Pt", "space_group": "P-1", "property": "relaxed structure and formation energy", "method": {"name": "r²SCAN+rVV10", "program": "dft", "known_error": "On molecular and organic crystals with hydrogen in our tests, none with a Hubbard U, it put 14 formation energies 0.1 eV per atom below their measured enthalpies, and made volumes 5% too small, on average. Its competing phases and elements may have used any of our builds. Put on one zero, their energies agreed within 0.13 meV per atom in nine of ten, but about one magnetic run in fifty ended in another state."}, "notes": ["The values with spin–orbit coupling rest on a further run, with no atom moved. All the others leave it out.", "The hull is built from a list of measured and predicted phases of these elements, in the same method. Most of those were relaxed by a learned potential and then loosely by DFT, which in a few left the potential's cell as it was.", "In our tests the cohesive energies of 22 transition metals missed by 0.4 eV per atom on average, and a compound carries its elements' errors in proportion.", "The formation energy leaves out zero-point energy, which matters with so much hydrogen, and in our tests those of compounds rich in N–H bonds lay 0.06 to 0.19 eV per atom below their measured enthalpies.", "The cohesive energy is relative to free atoms, and not to free molecules.", "An organic compound can lie far above the hull and still keep, since its bonds change only over high barriers.", "The groups are judged by their atoms' distances, and leave out bonds to metals.", "A label such as N1 counts that element's sites, in the structure's order.", "The formation energy is relative to N₂ molecules, H₂ molecules, fcc Pt, graphite, O₂ molecules and Cl₂ molecules.", "Our list of phases has no other structure of this formula, so none was compared.", "In a crystal of molecules, the gap in r²SCAN+rVV10 was typically 35 to 45% narrower than by G₀W₀ in our tests."], "structure": {"cell": {"a": 8.04, "b": 8.316, "c": 10.897, "alpha": 89.02, "beta": 79.42, "gamma": 83.83}, "sites": [["N", "2i", 0.0235, 0.3763, 0.3375], ["N", "2i", 0.2841, 0.1301, 0.3538], ["H", "2i", -0.0115, 0.6047, 0.755], ["H", "2i", 0.0499, 0.535, 0.6036], ["H", "2i", 0.0436, 0.7886, 0.5203], ["H", "2i", 0.0991, 0.9678, 0.3474], ["H", "2i", 0.0885, 0.8552, 0.9583], ["H", "2i", 0.1086, 0.357, 0.8572], ["H", "2i", 0.1361, 0.0976, 0.2177], ["H", "2i", 0.1393, 0.808, 0.6528], ["H", "2i", 0.1803, 0.1305, 0.5482], ["H", "2i", 0.2272, 0.8427, 0.0702], ["H", "2i", 0.3029, 0.9473, 0.4867], ["H", "2i", 0.3096, 0.7979, 0.9088], ["H", "2i", 0.2917, 0.305, 0.745], ["H", "2i", 0.3123, 0.4575, 0.5395], ["H", "2i", 0.3725, 0.4691, 0.9011], ["H", "2i", 0.403, 0.1239, 0.5101], ["H", "2i", 0.417, 0.9116, 0.28], ["H", "2i", 0.4261, 0.0779, 0.1735], ["H", "2i", 0.4621, 0.2736, 0.9257], ["H", "2i", 0.453, 0.9306, 0.7048], ["Pt", "2i", 0.2767, 0.3829, 0.332], ["C", "2i", 0.0221, 0.7862, 0.622], ["C", "2i", 0.1207, 0.0915, 0.3192], ["C", "2i", 0.2019, 0.1124, 0.8557], ["C", "2i", 0.215, 0.8727, 0.9745], ["C", "2i", 0.2342, 0.287, 0.8426], ["C", "2i", 0.2473, 0.3603, 0.0637], ["C", "2i", 0.292, 0.0795, 0.4839], ["C", "2i", 0.3406, 0.3476, 0.93], ["C", "2i", 0.4291, 0.0411, 0.2694], ["O", "2i", 0.0906, 0.3786, 0.0888], ["O", "2i", 0.1418, 0.0411, 0.7808], ["O", "2i", 0.2158, 0.4126, 0.516], ["O", "2i", 0.2452, 0.041, 0.9585], ["O", "2i", 0.35, 0.3507, 0.1434], ["Cl", "2i", 0.2438, 0.6608, 0.3031], ["Cl", "2i", 0.4328, 0.6206, 0.6602]], "relaxed_in": "r²SCAN+rVV10", "before_relaxation": {"source": "a measured one from the Crystallography Open Database", "space_group": "P-1", "cell": {"a": 8.13, "b": 8.366, "c": 11.075, "alpha": 89.57, "beta": 79.71, "gamma": 84.47}, "sites": [["N", "2i", 0.0249, 0.3796, 0.3357], ["N", "2i", 0.2804, 0.1368, 0.3525], ["H", "2i", 0.0005, 0.6013, 0.7411], ["H", "2i", 0.0345, 0.5423, 0.6115], ["H", "2i", 0.0375, 0.7867, 0.5312], ["H", "2i", 0.0924, 0.9879, 0.3509], ["H", "2i", 0.0983, 0.8625, 0.9727], ["H", "2i", 0.1228, 0.3512, 0.8605], ["H", "2i", 0.1242, 0.096, 0.2302], ["H", "2i", 0.1297, 0.802, 0.6468], ["H", "2i", 0.1992, 0.1447, 0.538], ["H", "2i", 0.2512, 0.8335, 0.0459], ["H", "2i", 0.2843, 0.9714, 0.4887], ["H", "2i", 0.2846, 0.8138, 0.8997], ["H", "2i", 0.2892, 0.3084, 0.7615], ["H", "2i", 0.3003, 0.4609, 0.5308], ["H", "2i", 0.371, 0.457, 0.9072], ["H", "2i", 0.3991, 0.1137, 0.5003], ["H", "2i", 0.4133, 0.931, 0.2782], ["H", "2i", 0.4179, 0.0768, 0.1837], ["H", "2i", 0.4426, 0.2766, 0.9307], ["H", "2i", 0.471, 0.9274, 0.7105], ["Pt", "2i", 0.2751, 0.3869, 0.33], ["C", "2i", 0.0227, 0.7812, 0.6218], ["C", "2i", 0.1165, 0.0963, 0.3204], ["C", "2i", 0.205, 0.1124, 0.8552], ["C", "2i", 0.2176, 0.8745, 0.9699], ["C", "2i", 0.2337, 0.2875, 0.8464], ["C", "2i", 0.2438, 0.3612, 0.0654], ["C", "2i", 0.2917, 0.0874, 0.4809], ["C", "2i", 0.3384, 0.3495, 0.9341], ["C", "2i", 0.4223, 0.0466, 0.2688], ["O", "2i", 0.0897, 0.3787, 0.0894], ["O", "2i", 0.1505, 0.0408, 0.7793], ["O", "2i", 0.2151, 0.4208, 0.5105], ["O", "2i", 0.2453, 0.0427, 0.9574], ["O", "2i", 0.346, 0.3516, 0.1453], ["Cl", "2i", 0.2445, 0.6611, 0.3005], ["Cl", "2i", 0.439, 0.615, 0.663]]}}, "values": {"formation_energy_eV_per_atom": -0.448, "energy_above_hull_meV_per_atom": 196, "cohesive_energy_eV_per_atom": 4.26, "band_gap_eV": 2.79, "gap_is_direct": false, "least_direct_gap_eV": 2.82, "density_g_per_cm3": 2.34, "volume_Å3_per_atom": 9.13, "magnetic_order": "none", "formation_energy_with_spin_orbit_eV_per_atom": -0.449, "band_gap_with_spin_orbit_eV": 2.79, "least_direct_gap_with_spin_orbit_eV": 2.81, "covalent_groups_of_non_metals_per_formula_unit": {"C4H12N2": 1, "C5H7O4": 1, "OH": 1}, "dimensions_of_bonding": 0, "is_polar": false, "nearest_neighbours_Å": {"H–O": 0.97, "N–H": 1.04, "H–C": 1.08, "C–O": 1.21, "N–C": 1.48, "Pt–O": 1.99, "H–Cl": 2.31, "Pt–Cl": 2.32}, "neighbours": {"N1": "2 H at 1.04 Å (112° apart), 1 C at 1.48 Å and 1 Pt at 2.03 Å (C–N–Pt 109°)", "N2": "3 C (2 at 1.48 and 1 at 1.50 Å) and 1 Pt at 2.11 Å", "H1 and H2": "1 N at 1.04 Å, facing 1 O at 1.71 to 1.73 Å (N–H···O 151 to 165°)", "H3, H4, H5, H6, H7, H8, H9, H10, H11, H12, H13, H15, H16, H17, H18, H19 and H20": "1 C at 1.08 to 1.10 Å", "H14": "1 O at 0.97 Å, facing 1 Cl at 2.31 Å (O–H···Cl 153°)", "Pt": "2 O at 1.99 and 2.04 Å, 2 N at 2.03 and 2.11 Å and 2 Cl at 2.32 and 2.35 Å [PtO₂N₂Cl₂ octahedron, angles 85 to 97°]", "C1 and C2": "2 H at 1.09 Å (108 to 109° apart), 1 N at 1.48 to 1.50 Å and 1 C at 1.50 Å (N–C–C 108 to 109°)", "C3 and C6": "2 O at 1.21 to 1.34 Å (123 to 126° apart) and 1 C at 1.50 to 1.51 Å", "C4": "3 H at 1.09 Å and 1 O at 1.45 Å", "C5 and C8": "2 H at 1.09 to 1.10 Å (106° apart) and 2 C at 1.50 to 1.52 Å (C–C–C 113 to 116°)", "C7 and C9": "3 H at 1.08 to 1.09 Å and 1 N at 1.48 Å", "O1 and O2": "1 C at 1.21 to 1.23 Å", "O3": "1 H at 0.97 Å and 1 Pt at 1.99 Å", "O4": "2 C at 1.34 and 1.45 Å (115° apart)", "O5": "1 C at 1.30 Å and 1 Pt at 2.04 Å (C–O–Pt 125°)", "Cl1": "1 Pt at 2.32 Å", "Cl2": "1 H at 2.31 Å (bonded to another atom) and 1 Pt at 2.35 Å"}, "lowest_mixture_of_other_formulas": [{"formula": "H2O", "space_group": "R-3", "share_of_atoms": 0.385, "formation_energy_eV_per_atom": -1.067, "structure_is_from": "the Materials Project"}, {"formula": "NH4Cl", "space_group": "P-43m", "share_of_atoms": 0.308, "formation_energy_eV_per_atom": -0.706, "structure_is_from": "the Materials Project"}, {"formula": "C", "share_of_atoms": 0.218}, {"formula": "CH4", "space_group": "I-43m", "share_of_atoms": 0.064, "formation_energy_eV_per_atom": -0.258, "structure_is_from": "the Materials Project"}, {"formula": "Pt", "share_of_atoms": 0.026}], "energy_above_that_mixture_meV_per_atom": 196}, "measured": ["Measured at 100 K: a = 8.130 Å, b = 8.366 Å, c = 11.075 Å, α = 89.57°, β = 79.71° and γ = 84.47° (Pichler et al., Dalton transactions, 2011; COD 7016356). The relaxed volume is 3.5% smaller. In the measured cell, the relaxed fractional coordinates put every atom but H within 0.10 Å of its measured place, and every H within 0.31 Å. A measured place of H is often rough, above all where it was found with X-rays, which hardly see H and put it too near the atom that it is bonded to."], "notes_on_the_results": {"notes": ["DFT reaches this structure both by itself and after a learned potential has taken the relaxation's first steps. No distortion of lower symmetry was looked for, except any that an order of spins or orbitals brings, so the crystal may be unstable against one.", "The strongest bonds, judged by their lengths, form separate PtC₉O₅N₂H₂₀Cl₂ groups, and the shortest contact between those is H–O at 1.73 Å. Between atoms other than H it is N–O at 2.75 Å.", "No moments survive from a start with parallel spins.", "The band gap is indirect, from the zone-boundary point k = (0.5, 0, 0.5) to the zone-boundary point k = (0, 0.5, −0.5). The least direct gap lies at the zone-boundary point k = (0, 0.5, 0). Here k is in the reciprocal axes of the conventional cell."]}, "run_times": {"relaxation_and_ground_state": ["The learned potential PET-MAD, first guess at the structure, which DFT may not use (78 atoms): 2.1 min on 4 vCPUs (AMD EPYC).", "r²SCAN+rVV10 single point, 3 runs (78 atoms): from 11 s (12 k-points) to 23 s (18 k-points, spin-polarised) on 16 vCPUs (Intel Xeon), summing to 51 s.", "r²SCAN+rVV10 relaxation, 4 runs (78 atoms): from 18 s (12 k-points, 3 steps) to 52 s (60 k-points, 2 steps) on 16 vCPUs (Intel Xeon), summing to 2.5 min.", "r²SCAN+rVV10 single point with band energies, 3 runs (78 atoms, 18 k-points): from 13 s (bands at 15 k-points) to 32 s (bands at 67 k-points) on 16 vCPUs, summing to 68 s.", "r²SCAN+rVV10+SOC single point with band energies (78 atoms, 12 k-points, bands at 14 k-points): 22 s on 16 vCPUs (AMD EPYC).", "Together these used 86 vCPU-minutes."]}}